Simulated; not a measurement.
{"formula": "BaGa2UI8", "space_group": "P2/m", "property": "magnetic ordering temperature, exchange couplings and magnons", "method": {"name": "r²SCAN+U (U = 1 eV on uranium) fit to collinear orders' energies, with a classical Monte Carlo", "program": "The DFT code and UppASD 6.0.2", "known_error": "Our tests had too few crystals with such spins to give its error."}, "notes": ["These values belong to the calculated collinear order, which may well not be the real one, and another order would have others.", "The couplings are from the energies of collinear orders, with the relaxed crystal held. 12 runs were made, in cells of up to 24 atoms. The k-meshes have 16 to 27 points. The order's distortion, which is averaged out of the structure, is left out of these runs too. It lowers the calculated order, so the model can understate that order's stability and its ordering temperature.", "The Curie–Weiss temperature is much rougher than an ordering temperature, and can have the wrong sign where couplings compete.", "With the same couplings, quantum spins S would have mean-field and Curie–Weiss temperatures (S + 1)/S times as large as these classical ones.", "With a U the couplings and magnons may still be too strong. Classical spins order too low, which can hide that in the temperature.", "The remaining notes are on the crystal's structure and ground state.", "The ground state's moments on uranium are the spins alone, without the orbital moments that spin–orbit coupling brings. The real moments on uranium, and their order, may be quite different, or they may vanish.", "In our tests on UO₂, CeO₂ and CeF₃, the gap in r²SCAN+U was about 1 to 3 eV too narrow (against the measured gaps in Chen and Kaltsoyannis, J. Phys. Chem. C 126, 11426, 2022; Lukens et al., Chemical Science, 2023; and Itoh et al., Journal of Luminescence, 2009).", "r²SCAN+U can choose the wrong magnetic order, or give one to a crystal that really has none."], "caution": "Some of these results are doubtful; see the notes after them.", "values": {"neel_temperature_K": null}, "structure": {"cell": {"a": 7.419, "b": 9.724, "c": 7.843, "beta": 90.68}, "sites": [["Ba", "1a", 0, 0, 0], ["Ga", "2l", 0.5, 0.2348, 0.5], ["U", "1b", 0, 0.5, 0], ["I", "2m", 0.2681, 0, 0.358], ["I", "2n", 0.224, 0.5, 0.3156], ["I", "4o", 0.2449, 0.2769, 0.8496]], "relaxed_in": "r²SCAN+U (U = 1 eV on uranium)", "starting_structure": "a calculated one from the Alexandria database"}, "ground_state": {"method": "r²SCAN+U", "program": "dft", "energy_above_hull_meV_per_atom": 124, "magnetic_order": "antiferromagnetic", "kind_of_order_is_decided_in_this_method": false}, "notes_on_the_results": {"notes": ["The fit is too poor for any of the figures below to be given as a value. Such a misfit comes from couplings of more than two spins, from orbitals that are filled differently in different orders, or from longer couplings than could be fitted.", "They are fitted to E = −Σ J e·e over pairs of unit vectors, so a positive J favours parallel spins. There are 3 couplings, out to 9.7 Å, which take in those of longer bonds. Of the couplings, 1 is too small to tell from none, and taken as none. The fit misses the energies by 0.03 meV per spin, where those energies span 0.54 meV per spin. The spins are U 2.0 μB, by the orders' net moments. Spin–orbit coupling is left out, and the functional describes the f moments of U badly, so what follows may be far from the truth.", "The chief couplings in meV, each with the first atom's number of such neighbours and how their spins lie: U–U −0.15 (2 at 7.42 Å, opposed), −0.12 (2 at 7.84 Å, opposed).", "All of one atom's couplings add up to: U +0.52 meV. In such a sum each counts as positive where it favours this order. In the model, parallel spins lie 0.53 meV per spin above this order, with the structure held.", "In the model this order is stable against every small turn, so no spiral, canting or other order lies lower.", "In a classical Monte Carlo (UppASD) it orders at 0.84 K, against 2.0 K in mean field. In one direction its order has next to no stiffness, since its layers or chains are hardly coupled or since couplings cancel, and a lone layer or chain of such spins never quite orders. So the Monte Carlo's figure is only an estimate: the temperature at which the order spreads across the finite sample that was simulated, or across one of its layers. Whether and where the real crystal orders would depend on its anisotropy and on quantum fluctuations, which are left out. The Curie–Weiss temperature is −2.0 K for these classical spins.", "Magnons, by UppASD's linear spin-wave theory without anisotropy: their band is 0.53 meV wide, and long waves travel at 0.44 km/s in the fastest direction. The long waves' speed in the slowest direction couldn't be settled.", "The remaining notes are on the crystal's structure and ground state.", "The magnetic order is undecided, since the lowest states are too close to rank with confidence. The spins lie 7.4 Å or more apart and hardly couple, so they would be paramagnetic at all but the lowest temperatures.", "An order of the f orbitals strains the crystal by up to 0.3% and shifts atoms by up to 0.02 Å, which is averaged out in the structure that is given.", "The ground state's band edges weren't searched for again with spin–orbit coupling, so its gap with that may be too wide."]}, "run_times": {"this_property": ["r²SCAN+U single point, 12 runs (24 atoms, spin-polarised): from 99 s (16 k-points) to 5.7 min (3×3×3 k-mesh) on 16 vCPUs (Intel Xeon), summing to 40 min.", "UppASD, classical Heisenberg Monte Carlo temperature scan with the model's ground state and spin waves (2 spins and 4 couplings per cell, supercells of some thousands of spins): 56 s on 16 vCPUs (AMD EPYC).", "Together these used 11 vCPU-hours."]}}